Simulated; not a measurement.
{"subject": "4H-SiC with N on 1.56% of the Si sites (7.6×10²⁰ cm⁻³)", "series": ["Dopants on 1.56% of the Si sites of 4H-SiC (7.6×10²⁰ cm⁻³)", "N on Si in 4H-SiC"], "host": {"name": "4H-SiC", "space_group": "P6_3mc", "conventional_vectors_ang": {"a": [1.539, -2.665, 0.0], "b": [-3.078, 0.0, 0.0], "c": [0.0, 0.0, -10.077]}, "about": "Its lattice was relaxed beforehand in our DFT code, with r²SCAN.", "conduction_edge_at": "M", "valence_edge_at": "Γ"}, "cell": {"about": "One neutral dopant in a periodic cell with the undoped lattice, so the dopants form an ordered array, all of them substitutional, with no pairs, clusters or compensating defects. It doesn't show whether so much can be dissolved, or how much of it would be active in a real sample. In particular, one neutral dopant can't form a negative DX centre by taking another's electron.", "formula": "Si63C64N", "nearest_dopants_apart_ang": 10.1, "vectors_ang": [[0.0, 0.0, 10.077], [12.311, 0.0, 0.0], [-6.156, 10.662, 0.0]]}, "structure": {"method": "r²SCAN in VASP 6.6.1 (our patched build), on a k-mesh of 3×3×3, through Γ, with our own optimiser. PBEsol first relaxed 12 starts with no symmetry in a cell of 72 atoms: the dopant on each of the 2 distinct sites, and on the best one or two, with its neighbours moved out or in, with a bond broken in either of two ways, and shaken. r²SCAN then relaxed the lowest few there, each with the symmetry that it nearly had, and the best once more with no symmetry and a bond stretched. The lowest, and up to three others that might be lower at this concentration, were then relaxed in this cell. A form with less symmetry is taken only if it's lower by about 0.03 eV. In r²SCAN, a dopant whose valence differs from the replaced atom's began with a moment, and unless one is given lost it, or was lower without it. A hybrid's own relaxation, which wasn't run, might trap a carrier that this leaves free.", "site": "Si 2a, beside 4 C (quasi-cubic)", "point_group": "m", "keeps_the_site's_symmetry": false, "dopant's_move_ang": 0.31, "bonds_ang": ["C 1.595", "C 1.597", "C 1.597", "C 2.414"], "moment_bohr_magnetons": 1.0, "the_replaced_atom's_bonds_ang": ["C 1.883", "C 1.883", "C 1.883", "C 1.889"], "atoms_near_the_dopant_ang": ["N 0.000 0.000 0.000", "C 0.175 0.101 1.582", "C -1.173 0.881 -0.629", "C 0.176 -1.457 -0.629", "C 1.966 1.135 -0.819", "Si -2.826 0.114 -0.087", "Si -1.315 -2.504 -0.087", "Si -1.317 -0.760 2.397", "Si 1.770 -0.736 2.332", "Si 0.247 1.901 2.332", "Si -1.235 2.764 -0.098", "Si 1.776 -2.451 -0.098", "Si 0.247 -1.571 -2.590", "Si -1.237 0.999 -2.590", "C 0.280 0.162 -3.271", "Si 3.349 0.166 -0.132", "Si 1.818 2.818 -0.132", "C -2.849 0.134 1.791", "C -1.308 -2.534 1.791", "C -2.852 -1.646 -0.724", "Si 1.823 1.053 -2.640", "C -1.293 2.807 1.775", "C 1.785 -2.523 1.775", "C 3.327 0.148 1.757", "C 1.792 2.807 1.757", "C 3.330 -1.616 -0.741", "C 0.266 3.692 -0.741", "Si -2.831 1.914 2.410", "Si 0.242 -3.409 2.410", "Si -2.831 -1.635 -2.619"], "other_forms": [{"energy_over_it_eV": 0.02, "site": "Si 2b, beside 4 C (hexagonal)", "point_group": "m", "keeps_the_site's_symmetry": false, "dopant's_move_ang": 0.34, "bonds_ang": ["C 1.595", "C 1.595", "C 1.599", "C 2.438"], "moment_bohr_magnetons": 1.0}, {"energy_over_it_eV": 0.05, "site": "Si 2b, beside 4 C (hexagonal)", "point_group": "3m", "keeps_the_site's_symmetry": true, "dopant's_move_ang": 0.34, "bonds_ang": ["C 1.603", "C 1.603", "C 1.603", "C 2.418"], "moment_bohr_magnetons": 1.0}, {"energy_over_it_eV": 0.45, "site": "Si 2a, beside 4 C (quasi-cubic)", "point_group": "3m", "keeps_the_site's_symmetry": true, "dopant's_move_ang": 0.03, "bonds_ang": ["C 1.716", "C 1.788", "C 1.788", "C 1.788"], "moment_bohr_magnetons": 0.7}], "notes": ["Another site or form lies close, and the other methods might prefer it."]}, "lattice_strain": {"method": "r²SCAN in VASP 6.6.1 (our patched build): the doped cell's stress, less the undoped cell's and corrected for the plane waves' cutoff and the forces left on its atoms, over the host's stiffness. This is the strain that would free the cell, to first order, averaged over the dopant's orientations. It includes the free carriers' own effect. The bands below are at the undoped lattice, and the gap's further change is the undoped host's under this strain, in r²SCAN.", "known_error": "Against measured lattices, for 17 dopants in Si, Ge, diamond, GaAs, GaSb and two oxides, the median error in the strain over the dopants' density was 0.25 Å³, or 9%, with every sign right, which passed our check. In those oxides, Nb's in SrTiO₃ was 1% too large, and Sn's in In₂O₃ 37% too small. It has no layered host.", "mean_linear_strain_percent": -0.137, "by_axis_percent": {"across c": -0.079, "along c": -0.252}, "linear_strain_over_the_dopants'_density_ang3": -1.81, "gap's_further_change_eV": 0.013}, "bands": {"method": "Each method is a self-consistent run in VASP 6.6.1 (our patched build) on the structure above, with a Gaussian smearing of 0.08 eV and no spin–orbit coupling. Our own script unfolds its orbitals by projecting them on the host's Bloch states. A doped cell's band edge is where most of the weight of the host's edge state has gone, so the dopant's own states may lie in the gap beyond it. Where the dopant splits degenerate states, an edge or valley is the mean of those that fold onto one k-point of the cell. Changes are from the same cell with no dopant, and an edge's own shift is against the mean potential at the cores of the host's atoms beyond the dopant's neighbours. A share on an atom is that of the weight within all the atoms' spheres. Carriers count as free where over half of their orbital (or 35%, if that gives a whole number of them) lies on the host's few states nearest the edge, or nearly all on its nearest dozen, and the edge itself holds some. Two filled orbitals that share one such state evenly count as one. The plane waves reach 430 eV, with the PAW files C_GW, N_GW and Si_GW. The array folds host states near the conduction edge onto each other, and the dopant's self-consistent potential mixes them. The scattering potential is the root-mean-square matrix element between those that first become nearly level, about 0.00 eV from the edge and 1.18 Å⁻¹ apart, times the cell's volume. Where a second band is nearly level at the same wavevector, the mean includes the element with it too, which may be zero by symmetry. In the Born approximation the rate of scattering between them goes as its square. It isn't a mobility, and says nothing of scattering between other states. It's left out where the dopant mixes them strongly with further levels. Levels are from the doped cell's valence edge, and their ranges are over the k-points that were run. The dopant's own are the states with over a quarter of their weight on it, within the energies that were looked at. For these levels, an edge that isn't well defined is taken as the undoped cell's, aligned by the potential at the cores, or, in a cell with no free carriers or partly filled band, as its lowest empty level, if that is higher.", "known_error": "Which of a dopant's carriers are bound, and its own levels, weren't checked against measurements, and one dopant in a cell can't be a mixture of charge states. Mo on 6.25% of In₂O₃'s In sites has no free electrons here in HSE06, though measured Mo-doped films have 2 to 5×10²⁰ cm⁻³. In our tests on F in ZnO and Al in Si, a cutoff of 620 eV with finer grids moved the meta-GGAs' change of gap, Fermi level and mass by at most 1%. For Al in 54 atoms of Si, a finer k-mesh moved HSE06's by 3%, 1% and under 1%. The array's shape matters. For 147 dopants in two shapes of cell, scaled to one concentration, r²SCAN's change of gap differed by a median of 0.012 eV (28% of it), and for one in ten by over 0.04 eV, or more than its own size.", "HSE06, a screened hybrid": {"k_mesh": "2×2×2, shifted off Γ", "spin": "It was started with a moment, and the array's moments are all parallel. An edge's level is the two spins' mean.", "outcome": "It gives no free carriers.", "moment_bohr_magnetons": {"cell": 1.0, "in_the_dopant's_sphere": 0.21, "in_its_neighbours'": 0.28}, "undoped_gap_eV": 3.136, "conduction_edge": {"shift_eV": 0.02, "weight_kept_percent": 88, "on_the_dopant_percent": 1.0, "split_in_the_majority_spin_between": [{"shift_eV": -0.074, "weight_percent": 24}, {"shift_eV": 0.041, "weight_percent": 64}], "minority_spin_over_majority_eV": 0.021}, "valence_edge": {"note": "It isn't well defined, since the dopant spreads its weight over levels that lie well apart.", "split_in_the_minority_spin_between": [{"shift_eV": -0.235, "weight_percent": 19}, {"shift_eV": 0.002, "weight_percent": 49}, {"shift_eV": 0.517, "weight_percent": 21}]}, "gap_between_the_cell's_filled_and_empty_bands_at_the_k_points_run_eV": 1.436, "scattering_potential_for_electrons_eV_ang3": 40.0, "impurity_bands_in_the_gap": [{"spin": "minority", "range_at_its_few_k_points_eV": [0.13, 0.52], "on_the_dopant_percent": 20, "on_its_neighbours_percent": 24, "can_hold_electrons": 1}, {"spin": "majority", "range_at_its_few_k_points_eV": [0.76, 0.98], "on_the_dopant_percent": 34, "on_its_neighbours_percent": 32, "can_hold_electrons": 1}, {"spin": "minority", "range_at_its_few_k_points_eV": [2.41, 2.83], "on_the_dopant_percent": 24, "on_its_neighbours_percent": 31, "can_hold_electrons": 1}], "dopant's_own_levels": [{"shell": "p", "spin": "majority", "range_at_its_few_k_points_eV": [0.76, 0.98], "on_the_dopant_percent": 34}], "energies_looked_at_eV": [-1.0, 6.7], "notes": ["Its k-mesh is too coarse to give a wide band's mean level or filling, and may part one such band into several entries."]}, "r²SCAN, a meta-GGA": {"k_mesh": "3×3×3, through Γ", "spin": "It was started with a moment, and the array's moments are all parallel. An edge's level is the two spins' mean.", "outcome": "It gives no free carriers.", "moment_bohr_magnetons": {"cell": 1.0, "in_the_dopant's_sphere": 0.22, "in_its_neighbours'": 0.28}, "undoped_gap_eV": 2.605, "conduction_edge": {"shift_eV": 0.012, "weight_kept_percent": 86, "on_the_dopant_percent": 1.4, "split_in_the_majority_spin_between": [{"shift_eV": -0.109, "weight_percent": 22}, {"shift_eV": 0.04, "weight_percent": 64}, {"shift_eV": 0.13, "weight_percent": 8}], "minority_spin_over_majority_eV": 0.02}, "valence_edge": {"note": "It isn't well defined, since the dopant spreads its weight over levels that lie well apart.", "split_in_the_minority_spin_between": [{"shift_eV": -0.227, "weight_percent": 19}, {"shift_eV": 0.004, "weight_percent": 49}, {"shift_eV": 0.475, "weight_percent": 22}]}, "gap_between_the_cell's_filled_and_empty_bands_at_the_k_points_run_eV": 0.822, "impurity_bands_in_the_gap": [{"spin": "minority", "mean_eV": 0.3, "range_eV": [0.16, 0.48], "filled_percent": 100, "on_the_dopant_percent": 19, "on_its_neighbours_percent": 25, "can_hold_electrons": 1}, {"spin": "majority", "mean_eV": 0.94, "range_eV": [0.81, 1.01], "filled_percent": 100, "on_the_dopant_percent": 35, "on_its_neighbours_percent": 31, "can_hold_electrons": 1}, {"spin": "minority", "mean_eV": 2.08, "range_eV": [1.83, 2.21], "filled_percent": 0, "on_the_dopant_percent": 26, "on_its_neighbours_percent": 31, "can_hold_electrons": 1}], "dopant's_own_levels": [{"shell": "p", "lies": "in the gap", "spin": "majority", "mean_eV": 0.94, "range_eV": [0.81, 1.01], "filled_percent": 100, "on_the_dopant_percent": 35}], "energies_looked_at_eV": [-0.9, 6.1]}, "TASK, a meta-GGA made for band gaps": {"k_mesh": "3×3×3, through Γ", "spin": "It was started with a moment, and the array's moments are all parallel. An edge's level is the two spins' mean.", "outcome": "It gives no free carriers.", "moment_bohr_magnetons": {"cell": 1.0, "in_the_dopant's_sphere": 0.26, "in_its_neighbours'": 0.27}, "undoped_gap_eV": 2.955, "conduction_edge": {"shift_eV": 0.008, "weight_kept_percent": 86, "on_the_dopant_percent": 1.9, "split_in_the_majority_spin_between": [{"shift_eV": -0.139, "weight_percent": 21}, {"shift_eV": 0.043, "weight_percent": 64}, {"shift_eV": 0.177, "weight_percent": 8}], "minority_spin_over_majority_eV": 0.02}, "valence_edge": {"note": "It isn't well defined, since the dopant spreads its weight over levels that lie well apart.", "split_in_the_minority_spin_between": [{"shift_eV": -0.236, "weight_percent": 20}, {"shift_eV": 0.014, "weight_percent": 48}, {"shift_eV": 0.503, "weight_percent": 22}]}, "gap_between_the_cell's_filled_and_empty_bands_at_the_k_points_run_eV": 0.854, "impurity_bands_in_the_gap": [{"spin": "minority", "mean_eV": 0.31, "range_eV": [0.17, 0.5], "filled_percent": 100, "on_the_dopant_percent": 18, "on_its_neighbours_percent": 26, "can_hold_electrons": 1}, {"spin": "majority", "mean_eV": 1.04, "range_eV": [0.9, 1.11], "filled_percent": 100, "on_the_dopant_percent": 34, "on_its_neighbours_percent": 33, "can_hold_electrons": 1}, {"spin": "minority", "mean_eV": 2.19, "range_eV": [1.96, 2.3], "filled_percent": 0, "on_the_dopant_percent": 28, "on_its_neighbours_percent": 32, "can_hold_electrons": 1}], "dopant's_own_levels": [{"shell": "p", "lies": "in the gap", "spin": "majority", "mean_eV": 1.04, "range_eV": [0.9, 1.11], "filled_percent": 100, "on_the_dopant_percent": 34}, {"shell": "p", "lies": "in the gap", "spin": "minority", "mean_eV": 2.2, "range_eV": [1.96, 2.3], "filled_percent": 0, "on_the_dopant_percent": 28}], "energies_looked_at_eV": [-1.0, 6.5]}, "LAK, a meta-GGA made for gaps and bonding": {"k_mesh": "3×3×3, through Γ", "spin": "It was started with a moment, and the array's moments are all parallel. An edge's level is the two spins' mean.", "outcome": "It gives no free carriers.", "moment_bohr_magnetons": {"cell": 1.0, "in_the_dopant's_sphere": 0.23, "in_its_neighbours'": 0.28}, "undoped_gap_eV": 3.008, "conduction_edge": {"shift_eV": 0.007, "weight_kept_percent": 84, "on_the_dopant_percent": 1.7, "split_in_the_majority_spin_between": [{"shift_eV": -0.134, "weight_percent": 20}, {"shift_eV": 0.038, "weight_percent": 64}, {"shift_eV": 0.124, "weight_percent": 9}], "minority_spin_over_majority_eV": 0.019}, "valence_edge": {"note": "It isn't well defined, since the dopant spreads its weight over levels that lie well apart.", "split_in_the_minority_spin_between": [{"shift_eV": -0.227, "weight_percent": 20}, {"shift_eV": 0.005, "weight_percent": 49}, {"shift_eV": 0.497, "weight_percent": 21}]}, "gap_between_the_cell's_filled_and_empty_bands_at_the_k_points_run_eV": 0.988, "impurity_bands_in_the_gap": [{"spin": "minority", "mean_eV": 0.32, "range_eV": [0.19, 0.5], "filled_percent": 100, "on_the_dopant_percent": 21, "on_its_neighbours_percent": 25, "can_hold_electrons": 1}, {"spin": "majority", "mean_eV": 1.05, "range_eV": [0.92, 1.11], "filled_percent": 100, "on_the_dopant_percent": 35, "on_its_neighbours_percent": 33, "can_hold_electrons": 1}, {"spin": "minority", "mean_eV": 2.32, "range_eV": [2.1, 2.42], "filled_percent": 0, "on_the_dopant_percent": 26, "on_its_neighbours_percent": 33, "can_hold_electrons": 1}], "dopant's_own_levels": [{"shell": "p", "lies": "in the gap", "spin": "majority", "mean_eV": 1.05, "range_eV": [0.92, 1.11], "filled_percent": 100, "on_the_dopant_percent": 35}, {"shell": "p", "lies": "in the gap", "spin": "minority", "mean_eV": 2.33, "range_eV": [2.17, 2.42], "filled_percent": 0, "on_the_dopant_percent": 27}], "energies_looked_at_eV": [-0.9, 6.5]}, "agreement": "The methods agree on the number of free carriers."}, "run_times": ["PBEsol relaxation of a doped cell in VASP, 12 runs (72 atoms): 264 to 1,174 s each on 8 vCPUs (AMD EPYC, Intel Xeon).", "r²SCAN relaxation of a doped cell in VASP, 10 runs (72 to 128 atoms): 530 to 3,903 s each on 32 vCPUs (AMD EPYC, Intel Xeon).", "r²SCAN bands of the doped cell in VASP (128 atoms): 2,113 s on 32 vCPUs (AMD EPYC).", "r²SCAN bands of the undoped cell in VASP (128 atoms): 556 s on 32 vCPUs (AMD EPYC).", "TASK bands of the doped cell in VASP (128 atoms): 1,636 s on 32 vCPUs (AMD EPYC).", "TASK bands of the undoped cell in VASP (128 atoms): 659 s on 32 vCPUs (AMD EPYC).", "LAK bands of the doped cell in VASP (128 atoms): 1,719 s on 32 vCPUs (AMD EPYC).", "LAK bands of the undoped cell in VASP (128 atoms): 615 s on 32 vCPUs (AMD EPYC).", "HSE06 bands of the doped cell in VASP (128 atoms): 17,459 s on 32 vCPUs (AMD EPYC).", "HSE06 bands of the undoped cell in VASP (128 atoms): 5,577 s on 32 vCPUs (AMD EPYC).", "r²SCAN stress of the doped cell in VASP (128 atoms): 1,931 s on 32 vCPUs (AMD EPYC).", "r²SCAN stress of the undoped cell in VASP (128 atoms): 733 s on 32 vCPUs (AMD EPYC)."]}